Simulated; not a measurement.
{"formula": "Ba3Sr2Ca7", "space_group": "P2/m", "property": "Bader charges", "method": {"name": "r²SCAN, with Bader's analysis of the density", "program": "our DFT code", "known_error": "In our tests on over 100 crystals, our DFT code's and VASP's mean charges of an element differed by 0.01 e in the median, and by about 0.3 e at most, in perchlorates, where our DFT code's match a calculation with all the electrons."}, "notes": ["Sites are numbered by element in the order of the structure's list, and are given only where an element's atoms differ by 0.05 e or more.", "A Bader charge is not an oxidation state: in a salt it's usually smaller, and in an alloy it also counts how the atoms share the space.", "Our own script averages the atoms' charges, and gives any maximum of the density on a bond between two like atoms of a non-metal or metalloid to those atoms.", "Electrons between the atoms, as in an electride, count as an atom's unless the density has a maximum there."], "caution": "Some of these results are doubtful; see the notes after them.", "values": {"mean_charges_e": {"Ba": 0.48, "Sr": 0.12, "Ca": null}, "charges_of_unlike_sites_e": {"Ba1": 0.32, "Ba2": 0.56}, "mean_basin_volumes_Å3": {"Ba": 47.6, "Sr": 51.1, "Ca": 51.2}, "electrons_outside_the_atoms_per_formula_unit": null}, "structure": {"cell": {"a": 6.767, "b": 4.15, "c": 22.017, "beta": 92.97}, "sites": [["Ba", "1a", 0, 0, 0], ["Ba", "2n", 0.2729, 0.5, 0.6336], ["Sr", "2m", 0.2134, 0, 0.2885], ["Ca", "1e", 0.5, 0.5, 0], ["Ca", "2m", 0.2442, 0, 0.4618], ["Ca", "2m", 0.3049, 0, 0.8286], ["Ca", "2n", 0.1923, 0.5, 0.1414]], "relaxed_in": "r²SCAN", "starting_structure": "a calculated one from the Alexandria database"}, "ground_state": {"method": "r²SCAN", "program": "our DFT code", "energy_above_hull_meV_per_atom": 85, "magnetic_order": "ferrimagnetic"}, "notes_on_the_results": {"notes": ["The density has maxima away from the nuclei, whose 0.72 electrons per formula unit belong to no atom.", "Some are so faint that a small change of the density could remove them. Ca has −0.14 e with them and about −0.24 without, so its charge is not settled.", "The basins leave out 2% of the cell, where the density is under 0.001 electrons per bohr³ or belongs to no atom.", "The remaining notes are on the crystal's structure and ground state.", "DFT often gives a metal weak moments that the real one lacks, so this one's may not be real.", "Relaxing the crystal in its magnetic order failed or led to another order, so its structure is not its own minimum."]}, "run_times": {"this_property": ["Our DFT code, r²SCAN single point with Bader charges (24 atoms, 72 k-points, spin-polarised): 18 min on 16 vCPUs (Intel Xeon).", "Our DFT code, r²SCAN single point with Bader charges (24 atoms, 72 k-points, spin-polarised): 30 min on 32 vCPUs (Intel Xeon).", "Our DFT code, r²SCAN single point with Bader charges, with its SCF unconverged (24 atoms, 72 k-points, spin-polarised): 5.2 min on 16 vCPUs (AMD EPYC).", "Together these used 22 vCPU-hours."]}}